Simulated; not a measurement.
{"formula": "Fe2(NH3)10OCl4·8NH3", "space_group": "P-1", "property": "Bader charges", "method": {"name": "r²SCAN+U+rVV10 (U = 2.5 eV on Fe), with Bader's analysis of the density", "program": "our DFT code", "known_error": "In our tests on over 100 crystals, our DFT code's and VASP's mean charges of an element differed by 0.01 e in the median, and by about 0.3 e at most, in perchlorates, where our DFT code's match a calculation with all the electrons."}, "notes": ["Sites are numbered by element in the order of the structure's list, and are given only where an element's atoms differ by 0.05 e or more.", "A Bader charge is not an oxidation state: in a salt it's usually smaller, and in an alloy it also counts how the atoms share the space.", "Our own script averages the atoms' charges, and gives any maximum of the density on a bond between two like atoms of a non-metal or metalloid to those atoms.", "The remaining notes are on the crystal's structure and ground state.", "In our tests on oxides, the gap in r²SCAN with a U missed measured ones by 0.5 eV on average, and was about as often too wide as too narrow.", "r²SCAN+U+rVV10 can choose the wrong magnetic order, or give one to a crystal that really has none."], "caution": "The crystal's structure or ground state is in some doubt; see the notes after the results.", "structure": {"cell": {"a": 8.402, "b": 9.197, "c": 10.496, "alpha": 112.99, "beta": 105.94, "gamma": 93.1}, "sites": [["Fe", "2i", 0.1252, 0.1292, 0.9574], ["O", "1a", 0, 0, 0], ["N", "2i", 0.0171, 0.3374, 0.6353], ["N", "2i", 0.085, 0.8192, 0.1814], ["N", "2i", 0.1353, 0.3433, 0.1463], ["N", "2i", 0.1406, 0.9265, 0.7705], ["N", "2i", 0.2843, 0.2777, 0.8971], ["N", "2i", 0.3156, 0.6097, 0.5608], ["N", "2i", 0.3507, 0.9727, 0.5948], ["N", "2i", 0.3609, 0.0979, 0.0906], ["N", "2i", 0.4362, 0.5893, 0.2352], ["H", "2i", 0.0222, 0.38, 0.1332], ["H", "2i", 0.0212, 0.879, 0.6992], ["H", "2i", 0.0559, 0.7625, 0.242], ["H", "2i", 0.0869, 0.6407, 0.4281], ["H", "2i", 0.081, 0.2778, 0.5672], ["H", "2i", 0.0933, 0.446, 0.7025], ["H", "2i", 0.161, 0.9274, 0.2529], ["H", "2i", 0.154, 0.7546, 0.1208], ["H", "2i", 0.1545, 0.3104, 0.231], ["H", "2i", 0.179, 0.8412, 0.8054], ["H", "2i", 0.2172, 0.9449, 0.7145], ["H", "2i", 0.2306, 0.4391, 0.1792], ["H", "2i", 0.2541, 0.3872, 0.9096], ["H", "2i", 0.2749, 0.2177, 0.79], ["H", "2i", 0.2935, 0.8588, 0.521], ["H", "2i", 0.3028, 0.4878, 0.5125], ["H", "2i", 0.3121, 0.6373, 0.6637], ["H", "2i", 0.3295, 0.0441, 0.5404], ["H", "2i", 0.3543, 0.1352, 0.1942], ["H", "2i", 0.364, 0.978, 0.0543], ["H", "2i", 0.4092, 0.2988, 0.9546], ["H", "2i", 0.4181, 0.6599, 0.1802], ["H", "2i", 0.4345, 0.6543, 0.5715], ["H", "2i", 0.4708, 0.1569, 0.0965], ["H", "2i", 0.4899, 0.6627, 0.3433], ["H", "2i", 0.4759, 0.9692, 0.6202], ["H", "2i", 0.4746, 0.4742, 0.7952], ["Cl", "2i", 0.2803, 0.2005, 0.4049], ["Cl", "2i", 0.3012, 0.6799, 0.9281]], "relaxed_in": "r²SCAN+U+rVV10 (U = 2.5 eV on Fe)", "starting_structure": "a calculated one from the Materials Project"}, "values": {"mean_charges_e": {"Fe": 1.83, "O": -1.13, "N": -1.2, "H": 0.41, "Cl": -0.78}, "charges_of_unlike_sites_e": {"N1": -1.19, "N2": -1.24, "N3": -1.24, "N4": -1.24, "N5": -1.19, "N6": -1.16, "N7": -1.18, "N8": -1.21, "N9": -1.16, "H1": 0.41, "H2": 0.42, "H3": 0.46, "H4": 0.43, "H5": 0.38, "H6": 0.38, "H7": 0.42, "H8": 0.41, "H9": 0.42, "H10": 0.42, "H11": 0.46, "H12": 0.47, "H13": 0.41, "H14": 0.41, "H15": 0.39, "H16": 0.4, "H17": 0.37, "H18": 0.4, "H19": 0.43, "H20": 0.42, "H21": 0.42, "H22": 0.38, "H23": 0.38, "H24": 0.41, "H25": 0.4, "H26": 0.38, "H27": 0.39}, "mean_basin_volumes_Å3": {"Fe": 8.4, "O": 16.0, "N": 17.8, "H": 3.8, "Cl": 32.2}}, "ground_state": {"method": "r²SCAN+U+rVV10", "program": "our DFT code", "energy_above_hull_meV_per_atom": 0, "magnetic_order": "antiferromagnetic"}, "notes_on_the_results": {"notes": ["The basins leave out 3% of the cell, where the density is under 0.001 electrons per bohr³.", "The remaining notes are on the crystal's structure and ground state.", "The lowest calculated mixture of competing phases rests on the fitted energy of Fe, with which that metal's compounds are usually off by 0.1 eV for each of its atoms, and seldom by over 0.3. Alloys and other metal-rich compounds of Fe are left out in r²SCAN+U+rVV10, and one of them might lower the mixture."]}, "run_times": {"this_property": ["Our DFT code, r²SCAN+U+rVV10 single point with Bader charges (79 atoms, 64 k-points, spin-polarised): 2.6 min on 16 vCPUs (AMD EPYC)."]}}